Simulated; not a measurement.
{"formula": "C4H6F4Li2N2O11S4", "space_group": "P-1", "property": "core-level shift in X-ray photoemission", "of": {"line": "C 1s", "reference": "graphite, in space group 194"}, "method": {"name": "r²SCAN without spin–orbit coupling, with a core electron taken out of one atom in a supercell of 132 atoms, and the valence electrons relaxed (ΔSCF). Our own script subtracts the reference crystal's result", "program": "VASP 6.6.1, with our DFT code and pydefect 0.10.1 for a charged supercell's images", "known_error": "In our tests on 16 lines of oxides with a gap, 11 shifts were 0.4 to 1.5 eV above the measured ones, by 1.1 on average, and the others, which were Ti's and those of the narrow-gap Bi₂O₂Se, were up to 0.8 below them."}, "notes": ["The hole leaves the supercell charged. The screening part includes a correction of +0.79 eV for its periodic images, with the electrons' permittivity of 2.1 to 2.4 that our DFT code gives in r²SCAN.", "Counted from the valence band's top, as the known error's measurements of such crystals are too, a shift tells as much of that top as of the atom's charge. Counted from the Fermi level, as most spectra are, the line would lie higher by up to that top's real distance from the conduction band. The top is r²SCAN's, whose error differs between kinds of state, so a small shift between two crystals with unlike tops may be the functional's.", "The sites of C are numbered as the structure lists them, and a value without a site is the mean over its atoms.", "A positive shift is a higher binding energy than the reference's. The initial-state part is from the level's depth in the ground state, and the screening part is positive where the hole is screened less well than in the reference. Satellites, vibrations and surfaces are left out.", "The level's depth is from the crystal's own cell, and the screening part from two runs of the supercell with the same settings, with the hole and without. There the hole's atom is a species of its own, and the others may have softer PAW files.", "The reference was calculated at its measured structure.", "The remaining notes are on the crystal's structure and ground state.", "The gap in r²SCAN+rVV10 is typically 20 to 30% too narrow, by our tests."], "caution": "The crystal's structure or ground state is in some doubt; see the notes after the results.", "values": {"binding_energy_from_the_valence_band_top_eV": 284.58, "binding_energy_shift_eV": 0.18, "initial_state_part_eV": -1.8, "screening_part_eV": 1.98, "binding_energy_from_the_valence_band_top_by_site_eV": {"C1": 282.53, "C2": 285.69, "C3": 286.42, "C4": 283.69}, "binding_energy_shift_by_site_eV": {"C1": -1.87, "C2": 1.29, "C3": 2.02, "C4": -0.71}, "initial_state_part_by_site_eV": {"C1": -3.87, "C2": -0.51, "C3": -0.01, "C4": -2.81}, "screening_part_by_site_eV": {"C1": 2.0, "C2": 1.8, "C3": 2.03, "C4": 2.1}, "counted_from": "the valence band's top", "reference_counted_from": "the Fermi level"}, "structure": {"cell": {"a": 7.267, "b": 9.204, "c": 12.681, "alpha": 77.43, "beta": 77.21, "gamma": 73.43}, "sites": [["Li", "2i", 0.0227, 0.5022, 0.3267], ["Li", "2i", 0.3714, 0.4198, 0.8151], ["C", "2i", 0.0577, 0.8658, 0.6526], ["C", "2i", 0.1735, 0.7224, 0.7085], ["C", "2i", 0.3379, 0.729, 0.7642], ["C", "2i", 0.4852, 0.1226, 0.1934], ["N", "2i", 0.14, 0.7555, 0.0115], ["N", "2i", 0.5022, 0.3201, 0.484], ["H", "2i", 0.0175, 0.0599, 0.2865], ["H", "2i", 0.0461, 0.1583, 0.3868], ["H", "2i", 0.154, 0.9279, 0.5934], ["H", "2i", 0.3463, 0.1868, 0.2328], ["H", "2i", 0.488, 0.8284, 0.893], ["H", "2i", 0.4917, 0.0012, 0.2049], ["S", "2i", 0.0739, 0.2484, 0.9906], ["S", "2i", 0.2254, 0.7234, 0.1192], ["S", "2i", 0.291, 0.2979, 0.5021], ["S", "2i", 0.3822, 0.7103, 0.4184], ["O", "2i", 0.0964, 0.2311, 0.1016], ["O", "2i", 0.1641, 0.6092, 0.2051], ["O", "2i", 0.1505, 0.5943, 0.7162], ["O", "2i", 0.1637, 0.3404, 0.5997], ["O", "2i", 0.1457, 0.365, 0.911], ["O", "2i", 0.2076, 0.6607, 0.4588], ["O", "2i", 0.2213, 0.3484, 0.3999], ["O", "2i", 0.3608, 0.8679, 0.754], ["O", "2i", 0.4292, 0.7163, 0.0908], ["O", "2i", 0.4332, 0.6126, 0.8117], ["O", "2i", 0.5031, 0.3257, 0.6841], ["F", "2i", 0.1328, 0.8783, 0.1678], ["F", "2i", 0.201, 0.0932, 0.9505], ["F", "2i", 0.3251, 0.1175, 0.5207], ["F", "2i", 0.3135, 0.8926, 0.3957]], "relaxed_in": "r²SCAN+rVV10", "starting_structure": "a measured one from the Crystallography Open Database"}, "ground_state": {"method": "r²SCAN+rVV10", "program": "our DFT code", "energy_above_hull_meV_per_atom": 274, "magnetic_order": "none"}, "notes_on_the_results": {"notes": ["In r²SCAN, whose gaps are usually too narrow, the hole at C2 and C3 pulls an empty level down to the valence band, and 0.2 electrons fall into it. That makes the energy less sure than usual. If a real hole does so too, its line has satellites, and this is the energy of its best screened part.", "The remaining notes are on the crystal's structure and ground state.", "The crystal's relaxation moved far from the starting structure.", "Its volume ends 7% smaller than in the measured structure from which it began. The calculation leaves out thermal and zero-point expansion."]}, "run_times": {"this_property": ["Our DFT code, r²SCAN DFPT permittivity and Born charges with their ground state (66 atoms, 18 k-points, further k-points of its own for the field's response): 1.7 min on 16 vCPUs (Intel Xeon).", "pydefect, image-charge correction: 1 s on 4 vCPUs (AMD EPYC).", "Its runs, timed or not, include those on its reference."]}}